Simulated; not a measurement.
{"formula": "BaCr10S16", "space_group": "P-1", "property": "Bader charges", "method": {"name": "r²SCAN, with Bader's analysis of the density", "program": "our DFT code", "known_error": "In our tests on over 100 crystals, our DFT code's and VASP's mean charges of an element differed by 0.01 e in the median, and by about 0.3 e at most, in perchlorates, where our DFT code's match a calculation with all the electrons."}, "notes": ["Sites are numbered by element in the order of the structure's list, and are given only where an element's atoms differ by 0.05 e or more.", "A Bader charge is not an oxidation state: in a salt it's usually smaller, and in an alloy it also counts how the atoms share the space.", "Our own script averages the atoms' charges, and gives any maximum of the density on a bond between two like atoms of a non-metal or metalloid to those atoms.", "The remaining notes are on the crystal's structure and ground state.", "r²SCAN can choose the wrong magnetic order, or give one to a crystal that really has none."], "caution": "The crystal's structure or ground state is in some doubt; see the notes after the results.", "values": {"mean_charges_e": {"Ba": 1.62, "Cr": 1.4, "S": -0.97}, "charges_of_unlike_sites_e": {"S1": -1.05, "S2": -0.95, "S3": -0.92, "S4": -1.0, "S5": -0.95, "S6": -0.92, "S7": -0.95, "S8": -1.04}, "mean_basin_volumes_Å3": {"Ba": 28.6, "Cr": 9.5, "S": 23.8}}, "structure": {"cell": {"a": 6.909, "b": 9.1, "c": 9.274, "alpha": 71.96, "beta": 68.11, "gamma": 79.05}, "sites": [["Ba", "1a", 0, 0, 0], ["Cr", "1b", 0, 0, 0.5], ["Cr", "1f", 0.5, 0, 0.5], ["Cr", "2i", 0.1604, 0.3161, 0.5208], ["Cr", "2i", 0.1836, 0.5863, 0.8383], ["Cr", "2i", 0.3161, 0.4087, 0.1622], ["Cr", "2i", 0.3405, 0.6829, 0.4775], ["S", "2i", 0.0406, 0.5226, 0.6581], ["S", "2i", 0.1297, 0.8296, 0.325], ["S", "2i", 0.1585, 0.335, 0.0121], ["S", "2i", 0.2104, 0.8479, 0.6554], ["S", "2i", 0.2892, 0.1521, 0.3458], ["S", "2i", 0.338, 0.662, 0.9891], ["S", "2i", 0.3692, 0.1705, 0.675], ["S", "2i", 0.46, 0.4778, 0.3417]], "relaxed_in": "r²SCAN", "starting_structure": "a calculated one from the Materials Project"}, "ground_state": {"method": "r²SCAN", "program": "our DFT code", "energy_above_hull_meV_per_atom": 0, "magnetic_order": "ferrimagnetic"}, "notes_on_the_results": {"notes": ["The remaining notes are on the crystal's structure and ground state.", "Its opposed Cr moments are equal, as in an antiferromagnet, and it counts as ferrimagnetic only because no symmetry relates their sites.", "In its magnetic order, a distortion shifts atoms by up to 0.06 Å, which is averaged out in the structure that is given.", "Without a U, the gap in r²SCAN of a compound with moments on an open d shell can be several times too narrow."]}, "run_times": {"this_property": ["Our DFT code, r²SCAN single point with Bader charges (27 atoms, 80 k-points, spin-polarised): 2.4 min on 16 vCPUs (AMD EPYC)."]}}